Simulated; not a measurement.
{"formula": "Cd4OS3", "space_group": "Pmn2_1", "property": "point defect", "of": {"defect": "In on Cd's site", "site": ["Cd", "2a", 0, 0.8214, 0.4485]}, "method": {"name": "r²SCAN supercell at one k-point, searched from several starting structures in PBEsol, relaxed in VASP, given its energies by single points in our DFT code, corrected for its size, and set against HSE06's band edges", "program": "VASP 6.6.1 for the supercells' structures, with our DFT code for their energies, our DFT code for the band edges and the permittivity, and pydefect 0.10.1 for the correction", "known_error": "Twenty donors' levels were 0.15 eV from measured ones on average, but the seven deeper than 0.1 eV were 0.4 off and the worst 1.4; formation energies were 0.5 eV off for Schottky and Frenkel pairs, nearly all in halides, and a like calculation of neutral oxygen vacancies was 0.8 eV off. All those tests but the oxygen vacancies' had VASP's energies for the supercells, and not our DFT code's. The cells weren't relaxed again in our DFT code, which would usually change the energies only slightly."}, "notes": ["Only the nearest neighbours are listed, so longer bonds may be left out.", "The remaining notes are on the crystal's structure and ground state.", "The gap of an oxide of Zn, Cd, In or tetravalent Sn in r²SCAN is often half the real one."], "caution": "Some of these results are doubtful; see the notes after them.", "values": {"host_band_gap_eV": 1.77, "stable_charges": [1, 0], "transition_levels": [{"charges": "+1/0", "above_valence_band_eV": 1.75, "below_conduction_band_eV": 0.02, "kind": "shallow donor"}], "formation_energy_with_fermi_level_at_valence_band_top_eV": {"+1": -0.95, "0": 0.8}, "formation_energy_with_fermi_level_in_mid_gap_eV": -0.06, "growth_for_these_energies": {"favours_the_defect": "most", "chemical_potentials_from_elements_at_0_K_eV": {"In": -0.92, "Cd": 0.0}, "in_equilibrium_with": ["the phases into which the crystal would decompose, in its place", "elemental Cd", "solid CdO from the Materials Project", "solid CdIn₂O₄ from the Materials Project"]}}, "structure": {"cell": {"a": 8.03, "b": 6.96, "c": 6.507}, "sites": [["Cd", "2a", 0, 0.1262, 0], ["Cd", "2a", 0, 0.8214, 0.4485], ["Cd", "4b", 0.2285, 0.6793, 0.0023], ["O", "2a", 0, 0.8263, 0.1096], ["S", "2a", 0, 0.1543, 0.6091], ["S", "4b", 0.2465, 0.3294, 0.1117]], "relaxed_in": "r²SCAN", "starting_structure": "a calculated one from the Alexandria database"}, "ground_state": {"method": "r²SCAN", "program": "our DFT code", "energy_above_hull_meV_per_atom": 37, "magnetic_order": "none"}, "notes_on_the_results": {"notes": ["Charges from +1 to −1 were calculated, in a supercell of 48 atoms whose images lie 9.5 Å apart. There, at one mean-value k-point, away from Γ, VASP relaxed 13 defect structures with PBEsol, and then, with r²SCAN, the best at each charge that the defect held. A relaxation stops, often at its first step in the second functional, once it is predicted to gain under 4 meV more in the first or 8 meV in the second, and that gain is counted. One that runs out of steps may have up to 50 meV left. The size correction (after Kumagai and Oba) uses a static permittivity of 9.5 to 10.3 by axis. Of three sites it is on the one that is lowest at a charge of +1, by 0.04 and 0.07 eV in PBEsol. Its other charges were started only there, and on another site its levels may differ.", "Aligned by the mean electrostatic potential, HSE06's valence-band top lies 0.43 eV below r²SCAN's, and its conduction-band bottom 0.21 eV above r²SCAN's, whose gap is 1.13 eV with the supercell's settings. Unless it is said below, a deep level stays put while those edges move, so its depth changes by that edge's shift.", "The formation energies and levels are from single points in our DFT code with r²SCAN, at the same k-point, on the structures that VASP relaxed: the perfect cell's and the defect's at charges of +1, 0 and −1. The elements' energies are our DFT code's too, as the chemical potentials are. The structures, the spins, the orbitals that decide which states count and the band masses are VASP's. So are r²SCAN's own gap and band edges above.", "The level (+1/0) is shallow: no deeper state of its electron was found by a search that began in PBEsol, and a hydrogen-like model with a calculated band mass of 0.15 free-electron masses binds it by roughly 0.022 eV.", "At a charge of +1, it has 1 O at 2.10 Å and 3 S at 2.47 Å, where Cd had 1 O at 2.21 Å and 3 S at 2.53 Å.", "These energies put the crystal 37 meV per atom above its competing phases of other formulas, so it is taken as level with them, which narrows the chemical potentials' range or fixes them.", "At a charge of −1 the extra electrons spread widely from each of the search's usual starting structures that settled in PBEsol, whose conduction band lies too low. So four distorted starting structures were relaxed again at a k-point where that band lies 0.61 eV higher. The lowest structure that kept those electrons localised was relaxed in r²SCAN at the usual k-point, and kept them there too.", "With the Fermi level at the valence-band top, the formation energy is 4.44 eV at a charge of −1. By these runs that charge is never stable, and in a larger cell the defect may not keep it.", "O₂ is taken as no richer than at 1000 K and 1 bar, and all else is at 0 K. With the Fermi level less than 0.95 eV above the valence-band top its energy is below zero, so it would form until it had pushed the Fermi level back."]}, "run_times": {"this_property": ["Our DFT code, r²SCAN single point (16 atoms, 36 k-points): 18 s on 4 vCPUs (AMD EPYC).", "Our DFT code, HSE06 single point (16 atoms, 54 k-points): 3.5 min on 16 vCPUs (AMD EPYC).", "Our DFT code, r²SCAN single point with band energies (16 atoms, 54 k-points, bands at 4 k-points): 21 s on 4 vCPUs (AMD EPYC).", "Our DFT code, r²SCAN DFPT Γ-point phonons, permittivity and Born charges with their ground state (16 atoms, 72 k-points, 336-point k-mesh for the density and further k-points of its own for the field's response): 6.7 min on 16 vCPUs (AMD EPYC).", "pydefect, finite-size charge corrections, 17 runs: 2 to 4 s each on 4 vCPUs (AMD EPYC), summing to 41 s.", "Our DFT code, r²SCAN single point, 4 runs (48 atoms, 1 k-point): from 41 s to 87 s (spin-polarised) on 4 vCPUs (Intel Xeon), summing to 3.7 min.", "Its runs, timed or not, include those on the perfect crystal, and any on an element, but not those behind its hull of competing phases."]}}